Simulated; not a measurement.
{"formula": "Ag2Au8Zn", "space_group": "C2/m", "property": "plasma frequency and Fermi velocity", "method": {"name": "r²SCAN", "program": "The DFT code and BoltzTraP2 26.3.1", "known_error": "In our tests on 28 metals, its plasma frequencies missed the measured ones by 13% in the median and were mostly too high, most of all in the magnets Fe and FeSn, at 1.7 and 2.6 times the measured."}, "notes": ["BoltzTraP2 interpolated the bands from 7192 irreducible k-points. The sums over the Fermi surface are at 300 K, without spin–orbit coupling. The plasma frequency is Drude's, unscreened. All electrons are taken to have one mean free path λ, which isn't calculated. Correlations that make electrons heavier are left out."], "values": {"plasma_frequency_eV": 7.49, "rms_fermi_velocity_1e5_m_per_s": 12.0, "resistivity_times_mean_free_path_1e-16_ohm_m2": 10.9, "lowest_plasma_frequency_eV": 7.06, "highest_plasma_frequency_eV": 7.79, "resistivity_times_mean_free_path_along_best_axis_1e-16_ohm_m2": 10.1, "resistivity_times_mean_free_path_along_worst_axis_1e-16_ohm_m2": 12.2}, "structure": {"cell": {"a": 14.741, "b": 4.107, "c": 6.472, "beta": 105.27}, "sites": [["Ag", "4i", 0.2754, 0, 0.3676], ["Au", "4i", 0.0896, 0, 0.4402], ["Au", "4i", 0.1798, 0, 0.9095], ["Au", "4i", 0.3651, 0, 0.8243], ["Au", "4i", 0.4548, 0, 0.2695], ["Zn", "2a", 0, 0, 0]], "relaxed_in": "r²SCAN", "starting_structure": "a calculated one from the Alexandria database"}, "ground_state": {"method": "r²SCAN", "program": "dft", "energy_above_hull_meV_per_atom": 13, "magnetic_order": "none"}, "notes_on_the_results": {"notes": ["The plasma frequency is 7.79 eV along b, 7.61 at 20° from [10−1] and 7.06 at 24° from [101], with a root mean square of 7.49. On their own k-mesh, these sums have 0.26 states per eV and atom at the Fermi level.", "The resistivity times λ is 10.1 × 10⁻¹⁶ Ω m² along b, 10.6 at 23° from [10−1] and 12.2 at 21° from [101], with a harmonic mean of 10.9."]}, "run_times": {"this_property": ["r²SCAN single point with band energies, 21 runs (11 atoms, 240 k-points): from 18 s (bands at 121 k-points) to 39 s (bands at 800 k-points) on 16 vCPUs (AMD EPYC), summing to 9.4 min.", "BoltzTraP2, band interpolation and Boltzmann transport, 4 runs (11 atoms): from 11 s (5 bands, 121 irreducible k-points) to 36 s (6 bands, 2,570 irreducible k-points) on 4 vCPUs (Intel Xeon), summing to 75 s.", "BoltzTraP2, band interpolation and Boltzmann transport (11 atoms, 6 bands, 7,192 irreducible k-points): 2.6 min on 32 vCPUs (AMD EPYC).", "Together these used 4.0 vCPU-hours."]}}